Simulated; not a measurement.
{"formula": "KScS2", "space_group": "P6_3/mmc", "property": "spin–orbit splittings at the band edges", "method": {"name": "r²SCAN with spin–orbit coupling", "program": "dft", "known_error": "In our tests on 11 semiconductors with no atom heavier than tellurium, r²SCAN's split-off energies were typically 5% under the measured ones (in Carrier and Wei, arXiv:cond-mat/0403409), while its gaps are usually too narrow, and its spin splittings have had only one test against measurement (Sakano et al., arXiv:1205.3005)."}, "notes": ["The bands, and so the gap, were made self-consistent with spin–orbit coupling, with no atom moved.", "The crystal has an inversion, which with time reversal keeps every level twofold, so no band's spins are split.", "The remaining notes are on the crystal's structure and ground state.", "The gap in r²SCAN is typically 20 to 30% too narrow, by our tests."], "values": {"r²SCAN_gap_without_the_coupling_eV": 2.16, "r²SCAN_gap_with_the_coupling_eV": 2.13, "valence_top_at": "Γ", "conduction_bottom_at": "M", "valence_spin_splitting_meV": 0, "valence_spin_splitting_coefficient_α_eV_Å": 0, "conduction_spin_splitting_meV": 0, "conduction_spin_splitting_coefficient_α_eV_Å": 0}, "structure": {"cell": {"a": 3.822, "c": 14.545}, "sites": [["K", "2c", "1/3", "2/3", 0.25], ["Sc", "2a", 0, 0, 0], ["S", "4f", "1/3", "2/3", 0.5964]], "relaxed_in": "r²SCAN", "starting_structure": "a calculated one from the Alexandria database"}, "ground_state": {"method": "r²SCAN", "program": "dft", "energy_above_hull_meV_per_atom": 0, "magnetic_order": "none"}, "notes_on_the_results": {"notes": ["Without the coupling, neither edge is a threefold level that lies clear of the other bands, so no split-off energy is given."]}, "run_times": {"this_property": ["r²SCAN+SOC single point with band energies (8 atoms, 72 k-points, with a search for the band edges over many further k-points): 6 s on 16 vCPUs (Intel Xeon)."]}}